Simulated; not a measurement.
{"material": "PdAl2", "structure_type": "space group Fm-3m", "space_group": "Fm-3m (225)", "method": "Plane-wave PAW DFT, on a perfect, fully ordered crystal. r²SCAN, PBEsol and RPBE each relaxed it at 0 K within its space group, and searched its primitive cell for a lower electronic or magnetic state. Each keeps its own lattice. The main method is r²SCAN, whose lattice and moments any further method takes, with no such search. Spin–orbit coupling is left out unless it's named. The linearised Boltzmann equation was solved with harmonic phonons and their couplings from density-functional perturbation theory. It leaves out thermal expansion, anharmonicity, defects, and scattering by other electrons or by spins. A mean resistivity is that of the mean conductivity. A mean free path is the Fermi surface's ρλ over the resistivity, unless it's weighted by the current.", "lab_check": "This method missed its lab check. At room temperature the main method differed from the measured phonon-limited resistivities of 10 compounds by a factor of 1.6 on average (7 too low). Studies of one compound can differ by 70%. It differed from 16 less certain values, most of which include defects' resistance, by a factor of 1.9 on average (15 too low).", "conventional_cell_by_method": {"r²SCAN": {"a_A": 5.9031}, "PBEsol": {"a_A": 5.8875}, "RPBE": {"a_A": 5.9841}}, "primitive_cell_in_r²SCAN": {"vectors_A": [[0.0, 2.9515, 2.9515], [2.9515, 0.0, 2.9515], [2.9515, 2.9515, 0.0]], "fractional_sites": [["Pd", 0.0, 0.0, 0.0], ["Al", 0.25, 0.25, 0.25], ["Al", 0.75, 0.75, 0.75]]}, "by_method": {"r²SCAN": {"resistivity_uohm_cm": {"295 K": 6.27, "373 K": 8.14, "673 K": 15.1}, "at_295_K": {"mean_free_path_nm": 12.5, "current_weighted_mean_free_path_nm": 13.3}, "on_the_0_K_Fermi_surface": {"electron_phonon_coupling": 0.416, "transport_coupling": 0.415, "log_mean_phonon_meV": 17.9, "squared_plasma_energy_eV2": 72.9}}, "PBEsol": {"resistivity_uohm_cm": {"295 K": 6.0, "373 K": 7.79, "673 K": 14.5}, "at_295_K": {"mean_free_path_nm": 13.0, "current_weighted_mean_free_path_nm": 13.8}, "on_the_0_K_Fermi_surface": {"electron_phonon_coupling": 0.384, "transport_coupling": 0.381, "log_mean_phonon_meV": 17.5, "squared_plasma_energy_eV2": 70.1}}, "RPBE": {"resistivity_uohm_cm": {"295 K": 6.75, "373 K": 8.75, "673 K": 16.2}, "at_295_K": {"mean_free_path_nm": 11.9, "current_weighted_mean_free_path_nm": 12.6}, "on_the_0_K_Fermi_surface": {"electron_phonon_coupling": 0.417, "transport_coupling": 0.409, "log_mean_phonon_meV": 16.7, "squared_plasma_energy_eV2": 67.4}}, "r²SCAN with spin–orbit coupling": {"resistivity_uohm_cm": {"295 K": 6.38, "373 K": 8.28, "673 K": 15.4}, "at_295_K": {"mean_free_path_nm": 12.4, "current_weighted_mean_free_path_nm": 13.1}, "on_the_0_K_Fermi_surface": {"electron_phonon_coupling": 0.416, "transport_coupling": 0.415, "log_mean_phonon_meV": 17.9, "squared_plasma_energy_eV2": 71.7}}}, "mean_resistivity_at_295_K": {"range_across_methods_as_percent_of_their_mean": 12.0, "over_copper's_in_the_same_functional": {"r²SCAN": 3.78, "PBEsol": 3.7, "RPBE": 3.62, "r²SCAN with spin–orbit coupling": 3.85}}, "convergence_in_r²SCAN_at_295_K": {"meshes": {"electrons": [16, 16, 16], "phonons": [4, 4, 4], "scattering": [16, 16, 16]}, "compared_with": {"electrons": [24, 24, 24], "phonons": [6, 6, 6], "scattering": [24, 24, 24]}, "largest_change_of_the_resistivity_along_an_axis_percent": 0.1}, "run_times": ["r²SCAN relaxation of the crystal, with a search for lower electronic states, in the DFT code (3 atoms): 28 s on 32 vCPUs (AMD EPYC 9755).", "PBEsol relaxation of the crystal, with a search for lower electronic states, in the DFT code (3 atoms): 26 s on 32 vCPUs (Intel Xeon).", "RPBE relaxation of the crystal, with a search for lower electronic states, in the DFT code (3 atoms): 14 s on 32 vCPUs (AMD EPYC).", "r²SCAN phonons and phonon-limited resistivity, in the DFT code, 2 runs (3 atoms): 29 to 63 s each on one H100.", "PBEsol phonons and phonon-limited resistivity, in the DFT code, 2 runs (3 atoms): 27 to 34 s each on one H100.", "RPBE phonons and phonon-limited resistivity, in the DFT code (3 atoms): 212 s on 32 vCPUs (Intel Xeon).", "r²SCAN with spin–orbit coupling phonons and phonon-limited resistivity, in the DFT code, 2 runs (3 atoms): 48 to 51 s each on one H100.", "r²SCAN phonons and phonon-limited resistivity, in the DFT code (3 atoms): 309 s on 32 vCPUs (AMD EPYC 9755).", "RPBE phonons and phonon-limited resistivity, in the DFT code (3 atoms): 28 s on one H100."]}